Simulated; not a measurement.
{"formula": "Rb2GeSe3", "space_group": "C2/m", "property": "relaxed structure and formation energy", "method": {"name": "r²SCAN+rVV10", "program": "dft", "known_error": "On compounds with a large volume per atom in our tests, it missed measured formation enthalpies by 0.06 eV per atom and volumes by 1.7% on average. Its competing phases and elements may have used one too. Put on one zero, their energies agreed within 0.13 meV per atom in nine of ten, but about one magnetic run in fifty ended in another state."}, "notes": ["A learned potential took the relaxation's first steps, and DFT finished it. No distortion of lower symmetry was looked for, except any that an order of spins or orbitals brings, so the crystal may be unstable against one.", "The hull is built from a list of measured and predicted phases of these elements, in the same method. Most of those were relaxed by a learned potential and then loosely by DFT, which in a few left the potential's cell as it was.", "A label such as Rb1 counts that element's sites, in the structure's order.", "The formation energy is relative to bcc Rb, diamond Ge and trigonal Se.", "The gap in r²SCAN+rVV10 is typically 20 to 30% too narrow, by our tests."], "caution": "Some of these results are doubtful; see the notes after them.", "structure": {"cell": {"a": 13.769, "b": 7.11, "c": 9.937, "beta": 124.15}, "sites": [["Rb", "4i", 0.0867, 0, 0.368], ["Rb", "4i", 0.3062, 0, 0.1795], ["Ge", "4i", 0.3801, 0, 0.8129], ["Se", "4g", 0, 0.2483, 0], ["Se", "4i", 0.1986, 0, 0.7725], ["Se", "4i", 0.3898, 0, 0.5894]], "relaxed_in": "r²SCAN+rVV10", "before_relaxation": {"source": "a calculated one from the Materials Project", "space_group": "C2/m", "cell": {"a": 13.99, "b": 7.205, "c": 10.07, "beta": 124.31}, "sites": [["Rb", "4i", 0.0876, 0, 0.3708], ["Rb", "4i", 0.3112, 0, 0.1809], ["Ge", "4i", 0.3804, 0, 0.8151], ["Se", "4g", 0, 0.2518, 0], ["Se", "4i", 0.2011, 0, 0.7753], ["Se", "4i", 0.3876, 0, 0.5924]]}}, "values": {"formation_energy_eV_per_atom": -1.026, "energy_above_hull_meV_per_atom": 0, "cohesive_energy_eV_per_atom": 3.33, "band_gap_eV": 1.81, "gap_is_direct": false, "least_direct_gap_eV": 1.92, "density_g_per_cm3": 3.96, "volume_Å3_per_atom": 33.54, "magnetic_order": "none", "dimensions_of_bonding": 3, "is_polar": false, "nearest_neighbours_Å": {"Ge–Se": 2.3, "Rb–Se": 3.35}, "neighbours": {"Rb1": "7 Se at 3.35 to 3.61 Å", "Rb2": "7 Se at 3.44 to 3.95 Å [2 more Se at 4.34 Å]", "Ge": "4 Se (2 at 2.30 and 2 at 2.44 Å) [GeSe₄ tetrahedron, angles 95 to 119°]", "Se1": "2 Ge at 2.44 Å (85° apart) and 4 Rb (2 at 3.61 and 2 at 3.95 Å)", "Se2": "1 Ge at 2.30 Å and 5 Rb at 3.35 to 3.59 Å", "Se3": "1 Ge at 2.30 Å and 5 Rb (2 at 3.46, 1 at 3.56 and 2 at 3.57 Å)"}, "shortest_distances_of_other_pairs_Å": {"Ge–Ge": 3.31, "Rb–Ge": 3.98}, "lowest_mixture_of_other_formulas": [{"formula": "Rb4GeSe4", "space_group": "P-43n", "share_of_atoms": 0.5, "formation_energy_eV_per_atom": -1.191, "structure_is_by_analogy": true}, {"formula": "Rb2Ge2Se5", "space_group": "C2/c", "share_of_atoms": 0.5, "formation_energy_eV_per_atom": -0.811, "structure_is_from": "the Materials Project"}], "energy_above_that_mixture_meV_per_atom": -24}, "measured": ["Measured at an unlisted temperature: a = 13.885 Å, b = 7.133 Å, c = 9.984 Å and β = 124.41° (Klepp and Fabian, Zeitschrift für Kristallographie - New Crystal Structures 212, 302, 1997; COD 8104146). The relaxed volume is 1.3% smaller. Only the cell is compared, since that entry's coordinates are uncertain.", "Measured: volume 33.99 Å³/atom (diffraction)."], "notes_on_the_results": {"notes": ["In a separate calculation of its elastic constants at 0 K, a strain lowered the structure's energy, so it came out mechanically unstable. These values are for it undistorted.", "Through its 4 Se, Ge shares an edge with 1 Ge. That count leaves out Rb.", "Another structure of this formula, one built by analogy with a form of Rb₂SnSe₃, in space group P-1, is level with the crystal, and has nearly the same volume.", "The relaxed crystal is itself among the listed phases, one from the Materials Project, and the Materials Project or the COD lists a sample in its space group.", "No moments survive from a start with parallel spins.", "The band gap is indirect, from Γ to the zone-boundary point k = (1, 0, −0.5). The least direct gap lies at the zone-boundary point k = (1, 0, −0.5). Here k is in the reciprocal axes of the conventional cell."]}, "run_times": {"relaxation_and_ground_state": ["The learned potential PET-MAD, first guess at the structure, which DFT may not use (12 atoms): 14 s on 4 vCPUs (AMD EPYC).", "r²SCAN+rVV10 single point (12 atoms, 30 k-points, spin-polarised): 24 s on 4 vCPUs (AMD EPYC).", "r²SCAN+rVV10 single point (12 atoms, 108 k-points): 9 s on 16 vCPUs (AMD EPYC).", "r²SCAN+rVV10 relaxation (12 atoms, 30 k-points, 6 steps): 8 s on 16 vCPUs (AMD EPYC).", "r²SCAN+rVV10 single point with band energies, 2 runs (12 atoms, 30 k-points): 8 s (bands at 22 k-points) and 10 s (bands at 73 k-points) on 16 vCPUs (AMD EPYC).", "r²SCAN+rVV10 single point with band energies (12 atoms, 30 k-points, bands at 11 k-points): 15 s on 4 vCPUs (AMD EPYC).", "Together these used 13 vCPU-minutes."]}}